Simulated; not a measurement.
{"formula": "NaYb(BH4)4", "space_group": "C2/c", "property": "band gap", "method": {"name": "HSE06, without phonons or spin–orbit coupling", "program": "dft", "known_error": "We have no test on such magnets, and in our tests on 44 magnetic insulators of 3d metals HSE06 missed the measured gap by 0.7 eV on average."}, "notes": ["The least direct gap is taken within one spin.", "Spin–orbit coupling, which is left out, splits a partly filled f shell, and may change this gap markedly.", "Coordinates of k are in the reciprocal axes of the conventional cell.", "The remaining notes are on the crystal's structure and ground state.", "r²SCAN binds trivalent Yb too weakly, by about 0.6 eV for each Yb atom beyond its usual error, and divalent YbCl₂ by 0.4, in our tests against measurement. It also puts Yb's filled 4f levels too high, which narrows the gap of a compound of divalent Yb or closes it.", "r²SCAN can choose the wrong magnetic order, or give one to a crystal that really has none."], "caution": "The crystal's structure or ground state is in some doubt; see the notes after the results.", "values": {"band_gap_eV": 4.29, "gap_type": "indirect, but nearly direct", "valence_top_at": "zone-boundary point k = (0, 1, 0)", "conduction_bottom_at": "zone-boundary point k = (0.5, 0.5, −0.5)", "least_direct_gap_eV": 4.3, "least_direct_gap_at": "zone-boundary point k = (0, 1, 0)", "band_gap_with_spin_orbit_eV": null}, "structure": {"cell": {"a": 8.362, "b": 11.994, "c": 8.875, "beta": 90.49}, "sites": [["Na", "4a", 0, 0, 0], ["Yb", "4e", 0, 0.3521, 0.25], ["B", "8f", 0.0174, 0.2338, 0.4697], ["B", "8f", 0.2381, 0.4677, 0.2382], ["H", "8f", 0.011, 0.332, 0.9987], ["H", "8f", 0.0349, 0.1801, 0.5824], ["H", "8f", 0.0934, 0.2013, 0.1117], ["H", "8f", 0.1304, 0.494, 0.6585], ["H", "8f", 0.1397, 0.2342, 0.3928], ["H", "8f", 0.1421, 0.0226, 0.2697], ["H", "8f", 0.1881, 0.464, 0.3683], ["H", "8f", 0.2394, 0.1298, 0.8006]], "relaxed_in": "r²SCAN", "starting_structure": "a measured one from the Crystallography Open Database"}, "ground_state": {"method": "r²SCAN", "program": "dft", "energy_above_hull_meV_per_atom": 36, "band_gap_eV": 0.83, "band_gap_with_spin_orbit_eV": 0.69, "magnetic_order": "ferromagnetic", "kind_of_order_is_decided_in_this_method": false}, "notes_on_the_results": {"notes": ["Both edges belong to the minority spin.", "HSE06 with spin–orbit coupling isn't set up here for magnets. The change that the coupling makes in r²SCAN would leave a gap of 4.15 eV, but what it does to this partly filled shell there needn't hold in HSE06.", "The remaining notes are on the crystal's structure and ground state.", "The crystal's relaxation began in space group Cmcm with 44 atoms in the primitive cell, and didn't keep that symmetry.", "The magnetic order is undecided, since the lowest states are too close to rank with confidence.", "The gap depends on the order: in r²SCAN and on the same k-points, another state, with opposed spins and no net moment, has a gap that is 0.07 eV wider."]}, "run_times": {"this_property": ["HSE06 single point with band energies (44 atoms, 3×3×3 k-mesh, bands at 11 k-points, spin-polarised): 15 min on 32 vCPUs (AMD EPYC)."]}}